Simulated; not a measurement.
{"formula": "CdSc2Se4", "space_group": "Fd-3m", "property": "relaxed structure and formation energy", "method": {"name": "r²SCAN+rVV10", "program": "dft", "known_error": "On compounds with a large volume per atom in our tests, it missed measured formation enthalpies by 0.06 eV per atom and volumes by 1.7% on average. Its competing phases and elements may have used any of our builds. Put on one zero, their energies agreed within 0.13 meV per atom in nine of ten, but about one magnetic run in fifty ended in another state."}, "notes": ["A learned potential took the relaxation's first steps, and DFT finished it. No distortion of lower symmetry was looked for, except any that an order of spins or orbitals brings, so the crystal may be unstable against one.", "The hull is built from a list of measured and predicted phases of these elements, in the same method. Most of those were relaxed by a learned potential and then loosely by DFT, which in a few left the potential's cell as it was.", "In our tests the cohesive energies of 22 transition metals missed by 0.4 eV per atom on average, and a compound carries its elements' errors in proportion.", "The formation energy is relative to hcp Cd, hcp Sc (ferromagnetic in r²SCAN+rVV10, unlike the real metal; the moments lower that metal by about 40 meV per Sc atom) and trigonal Se.", "Our list of phases has no other structure of this formula, so none was compared."], "caution": "Some of these results are doubtful; see the notes after them.", "values": {"formation_energy_eV_per_atom": -1.622, "energy_above_hull_meV_per_atom": 0, "cohesive_energy_eV_per_atom": 4.56, "band_gap_eV": 0.86, "gap_is_direct": true, "least_direct_gap_eV": 0.86, "density_g_per_cm3": 4.86, "volume_Å3_per_atom": 25.28, "magnetic_order": "none", "dimensions_of_bonding": 3, "is_polar": false, "nearest_neighbours_Å": {"Cd–Se": 2.62, "Sc–Se": 2.7}, "neighbours": {"Cd": "4 Se at 2.62 Å [CdSe₄ tetrahedron]", "Sc": "6 Se at 2.70 Å [ScSe₆ octahedron, angles 85 to 95°]", "Se": "1 Cd at 2.62 Å and 3 Sc at 2.70 Å"}, "shortest_distances_of_other_pairs_Å": {"Sc–Sc": 3.97}, "lowest_mixture_of_other_formulas": [{"formula": "Sc2Se3", "space_group": "Fddd", "share_of_atoms": 0.714, "formation_energy_eV_per_atom": -1.976, "structure_is_from": "the Materials Project"}, {"formula": "CdSe", "space_group": "P6_3mc", "share_of_atoms": 0.286, "formation_energy_eV_per_atom": -0.726, "structure_is_from": "the Materials Project"}], "energy_above_that_mixture_meV_per_atom": -3}, "structure": {"origin_choice": 2, "cell": {"a": 11.229}, "sites": [["Cd", "8a", 0.125, 0.125, 0.125], ["Sc", "16d", 0.5, 0.5, 0.5], ["Se", "32e", 0.2596, 0.2596, 0.2596]], "relaxed_in": "r²SCAN+rVV10", "before_relaxation": {"source": "a calculated one from the Materials Project", "space_group": "Fd-3m", "origin_choice": 2, "cell": {"a": 11.291}, "sites": [["Cd", "8a", 0.125, 0.125, 0.125], ["Sc", "16d", 0.5, 0.5, 0.5], ["Se", "32e", 0.2598, 0.2598, 0.2598]]}}, "notes_on_the_results": {"notes": ["Through its 4 Se, Cd shares corners with 12 Sc. Through its 6 Se, Sc shares edges with 6 Sc, and corners with 6 Cd.", "The relaxed crystal is itself among the listed phases, one from the Materials Project, and the Materials Project or the COD lists a sample in its space group.", "No moments survive from a start with parallel spins.", "The band gap is direct, at Γ.", "At its size, the gap in r²SCAN+rVV10 is typically 20 to 40% too narrow, by our tests, and can be under half the real one."]}, "run_times": {"relaxation_and_ground_state": ["r²SCAN+rVV10 single point, 3 runs (14 atoms): from 12 s (3×3×3 k-mesh, spin-polarised) to 13 s (5×5×5 k-mesh) on 4 vCPUs (AMD EPYC), summing to 38 s.", "r²SCAN+rVV10 relaxation (14 atoms, 4×4×4 k-mesh, 4 steps): 7 s on 16 vCPUs (AMD EPYC).", "r²SCAN+rVV10 single point with band energies (14 atoms, 4×4×4 k-mesh, bands at 32 k-points): 10 s on 16 vCPUs (AMD EPYC).", "r²SCAN+rVV10 single point with band energies (14 atoms, 4×4×4 k-mesh, bands at 2 k-points): 10 s on 4 vCPUs (AMD EPYC).", "Together these used 7.7 vCPU-minutes."]}}